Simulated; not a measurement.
{"formula": "Ti2WAl", "space_group": "Fm-3m", "property": "orbital make-up of the electronic states", "method": {"name": "r²SCAN, with Löwdin's projections of the states", "program": "our DFT code", "known_error": "In our tests on 61 crystals, our DFT code and VASP agreed within 0.05 eV on a centre and 1 point on a share nine times in ten, but another choice of orbitals often changes a share by 10 to 60% of itself, and typically moves a centre by 0.1 eV, or by 0.3 for an early metal's d and 0.7 for a metal's p."}, "notes": ["Our DFT code projects the states on free atoms' orbitals, made orthogonal by Löwdin's method, and our own script averages over energy, so counts and shares are approximate.", "A shell's centre is the mean energy of the middle 80% of its filled states, over all its element's atoms, and its marks are the means around their 10% and 90% points. Its count includes its share of the bonds, so a formally empty shell has one too.", "Energies are from the Fermi level, and states are counted down to −17 eV. A shell may have gaps between its marks, so its centre is a mean and needn't be a level. Weight in a distant band can pull a mark far out, and the centre too.", "Densities of states are of both spins, and are converged to about 5%, except beside narrow peaks and in dips. Those at the Fermi level are averaged over about 0.1 eV, so beside a steep edge they take in its tail.", "The rest of the states lies in shells that aren't named, such as most elements' outer s, or in no orbital, as between the atoms. Most metals' empty p shells aren't projected on, so their neighbours' counts and shares take in part of that weight.", "These states are calculated without spin–orbit coupling, which would split W 5d."], "caution": "The crystal's structure or ground state is in some doubt; see the notes after the results.", "values": {"filled_shells": {"Ti 3d": {"electrons_per_atom": 2.9, "centre_eV": -1.59, "lower_mark_eV": -3.7, "upper_mark_eV": -0.3}, "W 5d": {"electrons_per_atom": 5.2, "centre_eV": -1.64, "lower_mark_eV": -3.5, "upper_mark_eV": -0.7}, "Al 3p": {"electrons_per_atom": 2.6, "centre_eV": -2.55, "lower_mark_eV": -4.7, "upper_mark_eV": -0.7}}, "states_at_the_fermi_level_per_eV_per_atom": 0.73, "mean_states_per_eV_per_atom_in_ranges_from_the_fermi_level": {"−1.5 to 0 eV": 1.19, "−0.3 to 0 eV": 0.73, "0 to 0.3 eV": 0.52, "0 to 1.5 eV": 0.79}, "shares_at_the_fermi_level_percent": {"Ti 3d": 70, "W 5d": 12, "Al 3p": 6, "the rest": 12}, "states_at_the_fermi_level_per_eV_per_atom_of_its_element": {"Ti 3d": 1.03, "W 5d": 0.36, "Al 3p": 0.17}}, "structure": {"cell": {"a": 6.337}, "sites": [["Ti", "8c", 0.25, 0.25, 0.25], ["W", "4a", 0, 0, 0], ["Al", "4b", 0.5, 0.5, 0.5]], "relaxed_in": "r²SCAN", "starting_structure": "a calculated one from the Materials Project"}, "ground_state": {"method": "r²SCAN", "program": "our DFT code", "energy_above_hull_meV_per_atom": 21, "magnetic_order": "none"}, "notes_on_the_results": {"notes": ["Within 1.5 eV of the Fermi level the density of states, per eV and atom and averaged over about 0.1 eV, is highest (2.41) at −1.20 eV. It stays above half of that from −1.33 to −0.73 eV. Within 1.5 eV of the Fermi level it is lowest (0.23) at +0.55 eV.", "The remaining notes are on the crystal's structure and ground state.", "The crystal lies 21 meV per atom above another structure of this formula, one from OQMD in space group P4/mmm.", "Spin–orbit coupling takes the ground state's density of states at the Fermi level from 0.73 to 0.52 per eV per atom. So large a change may come from a sharp peak, and is then unreliable."]}, "run_times": {"this_property": ["Our DFT code, r²SCAN single point with density of states (4 atoms, 10×10×10 k-mesh, 18×18×18 k-mesh for the density of states): 11 s on 4 vCPUs (AMD EPYC)."]}}